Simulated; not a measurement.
{"title": "A matched pair for the selective deposition of W: WCl₅, with BuSH as the inhibitor, on W(110) and on SiO₂", "precursor": "WCl₅ [tungsten pentachloride]", "inhibitor": "BuSH [butanethiol]", "co-reactant": "H₂ [hydrogen]", "series": ["Selective deposition: each precursor, after BuSH [butanethiol], on two surfaces. The first is bare W(110), and the second is amorphous SiO₂ with 4.1 OH per nm²", "Selective deposition: WCl₅ [tungsten pentachloride], after each inhibitor, on two surfaces. The first is bare W(110), and the second is amorphous SiO₂ with 4.1 OH per nm²"], "method": "Plane-wave PAW DFT, on periodic slabs. Learned potentials quenched any glass and proposed the poses and paths, and r²SCAN+rVV10 refined the lowest, so it gives the structures, bond lengths and charges. The other functionals' energies are single points on those structures, with hybrids only where the slab has a gap. A lower pose or path may exist, and only a few sorts of first reaction were searched. On a layer those were up to three sorts at what is left of the surface, and one attack on the inhibitor.", "known_errors": "Such calculations failed our test of whether they predict a measured selectivity. A kinetic rule, which we fixed beforehand, turned their energies into a call of growth on one surface, on the other, or with no selectivity. It was right for 22 of 50 published cases (44%), where always saying “no selectivity” is right for 25. Of the 25 selective cases it got 6 and had 3 backwards, and it called 9 of the other 25 selective. Where all the functionals agreed it was right for 19 of 38. On 24 further cases it got 11, as does that same guess. This tests the slabs, the energies and that rule together, and says nothing of any one energy's accuracy. The simpler comparisons of rates that are given here weren't tested themselves, and neither they nor the methods' agreement should be read as a forecast of whether or where a film grows. Each surface is one small, ideal patch, which is taken to stay as it is. A rate is that of the most reactive site that was found, however scarce, so a face with few such sites can seem as reactive as one with many. Steps, grain boundaries, dirt, later reactions, the precursor's decomposition in the gas and the growth of nuclei are left out, so a ratio of first steps' rates isn't a film's selectivity. This method's transition states missed our check against measurements: r²SCAN+rVV10 put 18 of 19, mostly of small molecules on silicon and metals, lower against the gas than experiments do, and was off by 0.38 eV on average (76% of their mean size, or 3.7 decades in a rate at 250 °C), and rev-vdW-DF2 by 0.30 eV (59%). A second check judged r²SCAN+rVV10's mean errors by pass marks that we fixed beforehand. Its measurements are mostly of small molecules, and its desorptions mostly of weakly bound ones, near 200 K. The 55 free-energy barriers to desorption from metals were 22% off, mostly too high, which passes, but is no better than guessing one value for all (rev-vdW-DF2 was 30% off, mostly too low, and misses). Without Au and Ag r²SCAN+rVV10's error is 32%, which would miss. The 31 on bare oxides and graphite were 18% off, which passes (rev-vdW-DF2 was 29% off, and misses). The 20 prefactors of desorption were 1.5 decades off, mostly too high, which only just passes, but is no better than guessing one value for all. The 16 free-energy barriers to a first reaction on metals were 26% off, mostly too low, which misses (rev-vdW-DF2 was 26% off, mostly too low, and misses). The 14 free-energy barriers to a layer's decomposition on metals were 51% off, mostly too high, which misses, and is no better than guessing one value for all (rev-vdW-DF2 was 50% off, and misses). The worst was four times too high, in a perfect layer that left its fragments no free site, and 3 more layers gave no value. The 10 chances that a precursor reacts at a collision were 4.2 decades off, too high in 8, which misses, and is no better than guessing one value for all (rev-vdW-DF2 was 4.0 decades off, too high in 8, and misses). About half of those references are our estimates from the dose that saturates a face, whereas the calculation is for its best site. The 12 chances that H₂ or CH₄ reacts at a collision with a metal were 1.6 decades off, too high in 12, which passes (rev-vdW-DF2 was 1.0 decades off, too high in 10, and passes). The 43 full layers' densities were 27% off, which misses. On metals the outcome was right for 42 of 43 molecules that react on heating, and 18 of 27 that leave whole, which misses. Another 5 of its slowest cases hadn't ended. No rate was checked for a precursor of Mo, Ru or Hf, on a native oxide, or for any precursor on a layer. The SiO₂ slab isn't in its lowest form. The values here count from the slab as it was prepared, unless they say otherwise.", "definitions": "Energies are electronic ones, in eV, with no zero-point term. A binding energy, a top and a reaction energy count from the surface and the molecule apart, and are negative where they lie lower. A reaction's top is its highest saddle, or what stands in for one, and its products may lie higher still. Its barrier is that top above the whole molecule's bound state, as it's given. No barrier was searched between that state and the gas or a path's start, so the desorption barrier is taken as the binding's size. A reaction's values are those of the site where its path was followed, and its product may lie lower at another. A table of the fastest reaction's rates takes each method's own fastest at each temperature. But on a layer each reaction's way in from the gas was followed too, and gives the top where it's the harder step. A layer's loss counts from the intact layer, with any co-reactant apart. It's that of one of the better-held molecules, so a weaker one may go sooner, and the last ones later. A method that has no value for it is given r²SCAN+rVV10's in the fates. Those and the uptakes are a freshly dosed layer's, before any co-reactant. A star marks what is bound to the surface, and ·H a molecule or ligand that has taken up a hydrogen.", "rates": {"about": "Rates are by transition-state theory, from each named method's energies on r²SCAN+rVV10's structures, with a value for each temperature. The spread is the range of the methods' logarithms. rev-vdW-DF2 and optB88-vdW are close kin, so their agreement shows little. Gases are ideal, with their translation, rigid rotation, symmetry number and spin. Calculated vibrations are r²SCAN+rVV10's harmonic ones, of the whole molecule and of the surface's light atoms that it engages. A small imaginary one counts as real, and any under 50 cm⁻¹ is raised to that. Vibrations from the clean face are r²SCAN+rVV10's harmonic ones for the same sort of state without the inhibitor, so they leave out any entropy that crowding takes. Estimated vibrations come from a rule of ours, which turns a gas's rigid motions into soft vibrations and is fitted to calculated ones, so their prefactors are only typical ones. On 919 calculated states, most of them outside that fit, it misses the free energy's thermal part by 12% on average (about 13-fold in a rate at 280 °C), and by far more with bulky ligands, so it's shifted to match a like calculated state where there is one. Every site is taken to cover 0.2 nm², to match the calculated one, to ignore its neighbours and to trap each molecule that strikes it while it's empty. Desorption follows from that by detailed balance. “At once” marks a constant over kT/h, about 10¹³ s⁻¹, where this theory fails and no spread is given. A reaction's rate is how fast an unreacted site is converted for good, if that were its only reaction. A product can fall back until its by-product leaves, or until a further step uses it up, which is assumed to take a second. Only the time that a site spends unreacted is counted, unless a reaction's note says otherwise, so a rate can exceed that step's. A reaction with no barrier, whose product lies below the bound molecule, is taken straight from the gas, with no wait as that molecule, so its rate is an upper limit. A layer's group that leaves as a molecule counts as lost only once it's in the gas. An H atom that splits off an arriving molecule on a metal is assumed not to return. The rate includes the wait for a molecule, so it can't exceed the collisions, and methods that all reach that limit may still differ on the barrier. Tunnelling, other conformers and a weakly bound molecule's free gliding are left out, so the spread isn't the whole error. These are single steps on an ideal face, and not rates of growth.", "celsius": [250, 400, 550], "pressures_Pa": {"precursor": 10, "inhibitor": 100, "co-reactant": 100}}, "surfaces": {"W(110)": {"is": "bare W(110)", "work_function_eV": {"r²SCAN+rVV10": 4.99}}, "SiO₂": {"is": "amorphous SiO₂ with 4.1 OH per nm²", "note": "This is one patch of 1.5 nm² of one glass, whose sites differ from each other and from other patches'. It has strained small rings, and hollows about 5 Å deep.", "slab's_band_edges_from_the_vacuum_eV": {"r²SCAN+rVV10": {"highest_filled": -8.15, "lowest_empty": -1.93}, "HSE06-D3(BJ)": {"highest_filled": -9.09, "lowest_empty": -1.75}}}}, "precursor_on_the_clean_surfaces": {"W(110)": {"cell": "1.13 nm², 64 atoms before the gas, 3×3 k-points and 510 eV", "doubts": ["Some of these results are doubtful; see the notes after them."], "whole_molecule": {"held_by": "4 bonds between its W and the face's W and 6 bonds between its Cl and the face's W", "shortest_distances_Å": {"its W to the face's W": 2.71, "its Cl to the face's W": 2.43}, "its_most_stretched_bond": "W–Cl, by 15%", "bader_charge_of_the_bound_molecule_e": -1.65, "binding_energy_eV": {"r²SCAN+rVV10": -6.14, "rev-vdW-DF2": -5.65, "optB88-vdW": -5.49, "spread": "0.65 eV (11%)"}, "vibrations": "calculated", "desorption": {"log10_prefactor_per_second_at_400_C": 18.1, "log10_rate_constant_per_second": {"r²SCAN+rVV10": [-39.7, -26.8, -18.6], "rev-vdW-DF2": [-35.1, -23.2, -15.7], "optB88-vdW": [-33.5, -22.0, -14.7], "spread": [6.2, 4.8, 3.9]}}}, "fastest_reaction_by_r²SCAN+rVV10_at_400_C": {"equation": "WCl₅ → WCl₄* + Cl*", "doubts": ["Some of these results are doubtful; see the notes after them."], "sort": "scission of its W–Cl bond", "bader_charge_of_the_gas's_atoms_at_its_end_e": -1.9, "vibrations": "calculated", "notes_on_the_results": {"doubts": ["No barrier was found on the path to its product, so its rate is an upper limit."]}}, "notes_on_the_results": {"doubts": ["The search for poses also met a reacted state (WCl₅ → WCl₃* + Cl* + Cl*) at about -7.0 eV in r²SCAN+rVV10, below the bound molecule and every product on the surface that is given. No path to it is given, so the molecule may be held more firmly than these values and rates suggest."]}}, "SiO₂": {"cell": "1.45 nm², 101 atoms before the gas, 1×1 k-points and 540 eV", "whole_molecule": {"held_by": "1 bond between its W and the face's O and 3 hydrogen bonds between its Cl and the face's H", "shortest_distances_Å": {"its W to the face's O": 2.2, "its Cl to the face's H": 2.15}, "its_most_stretched_bond": "W–Cl, by 5%", "bader_charge_of_the_bound_molecule_e": -0.04, "binding_energy_eV": {"r²SCAN+rVV10": -1.17, "rev-vdW-DF2": -0.98, "optB88-vdW": -1.15, "HSE06-D3(BJ)": -1.2, "spread": "0.22 eV (19%)"}, "vibrations": "calculated", "desorption": {"log10_prefactor_per_second_at_400_C": 17.8, "log10_rate_constant_per_second": {"r²SCAN+rVV10": [7.5, 9.8, 11.3], "rev-vdW-DF2": [9.3, 11.2, 12.4], "optB88-vdW": [7.7, 10.0, 11.4], "HSE06-D3(BJ)": [7.2, 9.6, 11.0], "spread": [2.1, 1.6, 1.4]}}}, "fastest_reaction_by_r²SCAN+rVV10_at_400_C": {"equation": "O–H* + WCl₅ → O–WCl₄* + HCl", "doubts": ["Some of these results are doubtful; see the notes after them."], "sort": "exchange of its Cl with the face's O–H", "lengths_at_its_top_Å": {"O–H, parting": 2.39, "H–Cl, forming": 1.3, "W–O, forming": 1.86}, "reaction_energy_with_the_by_product_in_the_gas_eV": {"r²SCAN+rVV10": -0.64, "rev-vdW-DF2": -0.42, "optB88-vdW": -0.58, "HSE06-D3(BJ)": -0.64, "spread": "0.22 eV (34%)"}, "the_same_with_the_product_settled_to_a_lower_form_which_the_rates_do_not_use_eV": {"r²SCAN+rVV10": -0.91, "rev-vdW-DF2": -0.72, "optB88-vdW": -0.87, "HSE06-D3(BJ)": -0.96, "spread": "0.24 eV (26%)"}, "desorption_barrier_of_the_by_product_eV": "The products lie under 0.1 eV higher apart than where the path ended, which may be a strained state.", "vibrations": "calculated", "log10_prefactor_per_second_at_400_C": 13.7, "notes_on_the_results": {"doubts": ["Another proposed path, which might be lower, came to nothing in DFT.", "Its saddle is very loose, or another motion's."]}}, "other_reactions": [{"equation": "WCl₅ → WCl₄* + Cl*"}]}}, "inhibitor_on_the_clean_surfaces": {"W(110)": {"cell": "1.13 nm², 64 atoms before the gas, 3×3 k-points and 510 eV", "whole_molecule": {"held_by": "2 bonds between its S and the face's W", "shortest_distances_Å": {"its S to the face's W": 2.42}, "bader_charge_of_the_bound_molecule_e": -0.22, "binding_energy_eV": {"r²SCAN+rVV10": -2.16, "rev-vdW-DF2": -1.87, "optB88-vdW": -1.83, "spread": "0.33 eV (15%)"}, "vibrations": "calculated", "desorption": {"log10_prefactor_per_second_at_400_C": 18.0, "log10_rate_constant_per_second": {"r²SCAN+rVV10": [-1.8, 2.7, 5.5], "rev-vdW-DF2": [1.1, 4.9, 7.3], "optB88-vdW": [1.5, 5.2, 7.5], "spread": [3.3, 2.5, 2.0]}}}, "fastest_reaction_by_r²SCAN+rVV10_at_400_C": {"equation": "BuSH → SBu* + H*, by S–H scission", "doubts": ["Some of these results are doubtful; see the notes after them."], "sort": "scission of its S–H bond", "bader_charge_of_the_gas's_atoms_at_its_end_e": -1.09, "vibrations": "calculated", "notes_on_the_results": {"doubts": ["No barrier was found on the path to its product, so its rate is an upper limit."]}}, "other_reactions": [{"equation": "BuSH → C₄H₉* + S* + H*, in which further bonds part too", "doubts": ["Some of these results are doubtful; see the notes after them."], "notes_on_the_results": {"doubts": ["Bonds other than its own changed too, and the energies include that.", "A path with a saddle 0.62 eV lower was passed over, for its poorer product or its other stages.", "Its reaction energy is that of a lower form of the product, to which no way was calculated."]}}]}, "SiO₂": {"cell": "1.45 nm², 101 atoms before the gas, 1×1 k-points and 540 eV", "whole_molecule": {"held_by": "2 hydrogen bonds between its S and the face's H", "shortest_distances_Å": {"its S to the face's H": 2.17}, "bader_charge_of_the_bound_molecule_e": 0.09, "binding_energy_eV": {"r²SCAN+rVV10": -0.94, "rev-vdW-DF2": -0.9, "optB88-vdW": -1.14, "HSE06-D3(BJ)": -1.03, "ωB97M-V": -0.94, "spread": "0.24 eV (26%)"}, "vibrations": "calculated", "desorption": {"log10_prefactor_per_second_at_400_C": 17.2, "log10_rate_constant_per_second": {"r²SCAN+rVV10": [9.5, 11.2, 12.3], "rev-vdW-DF2": [9.9, 11.6, 12.6], "optB88-vdW": [7.5, 11.1], "HSE06-D3(BJ)": [8.6, 10.6], "ωB97M-V": [9.5, 11.3, 12.3]}}}, "fastest_reaction_by_r²SCAN+rVV10_at_400_C": {"equation": "OH* + BuSH → SBu* + H₂O", "sort": "condensation of its S–H with the face's O–H group", "lengths_at_its_top_Å": {"S–H, parting": 1.68, "Si–O, parting": 1.74, "H–O, forming": 1.16, "Si–S, forming": 2.47}, "desorption_barrier_of_the_by_product_eV": {"r²SCAN+rVV10": 0.2, "rev-vdW-DF2": 0.06, "optB88-vdW": 0.13, "HSE06-D3(BJ)": 0.06, "ωB97M-V": 0.17, "spread": "0.14 eV (70%)"}, "vibrations": "calculated", "log10_prefactor_per_second_at_400_C": 11.9}, "other_reactions": [{"equation": "BuSH → SBu* + H*, by S–H scission, opening one of the face's Si–O bonds", "notes_on_the_results": {"doubts": ["At 400 °C its product mostly falls back.", "A path with a saddle 0.12 eV lower was passed over, for its poorer product or its other stages."]}}]}}, "inhibitor_layers": {"W(110)": {"form": "a layer of C₄H₉S from BuSH, held by S–W bonds (BuSH → C₄H₉S* + ½ H₂)", "molecules_in_the_cell": 9, "molecules_per_nm2": 6.1, "height_Å": 8.1, "bonds_to_the_face": {"S–W": {"for_each_molecule": 2.9, "mean_Å": 2.48}}, "share_of_the_face_hidden_from_above": 0.99, "widest_opening_from_above_Å": 0.4, "widest_opening_with_one_missing_Å": 3.0, "energy_of_adding_the_first_eV": {"r²SCAN+rVV10": -2.84, "rev-vdW-DF2": -2.58, "optB88-vdW": -2.56, "spread": "0.28 eV (10%)"}, "loss_by_heat": {"equation": "C₄H₉S* → C₄H₉* + S*", "doubts": ["Some of these results are doubtful; see the notes after them."], "vibrations": "calculated and estimated", "notes_on_the_results": {"doubts": ["By r²SCAN+rVV10 at 400 °C its product mostly falls back, so its rate of crossing is an upper limit on its decomposing by this path.", "In C₄H₉S* → C₄H₉* + S* nothing was followed to the gas. Its products were reached by no joined path, and may still lie far above their lowest places. So the molecule may decompose nearly as fast as it crosses that top.", "Its reaction energy is that of a lower form of the product, to which no way was calculated.", "The layer is crowded, in that its weakest molecule gains 0.6 eV less than a lone one in r²SCAN+rVV10. Any one molecule's loss can relieve that, so a fast loss may only thin the layer."]}}, "loss_by_H₂": {"equation": "C₄H₉S* + H₂ → BuSH + H*", "doubts": ["Some of these results are doubtful; see the notes after them."], "note": "In r²SCAN+rVV10 its top is crossed far faster than this, and the rate is set by the escape of what leaves.", "reaction_energy_with_the_by_product_in_the_gas_eV": {"rev-vdW-DF2": 2.11, "optB88-vdW": 2.34}, "vibrations": "calculated", "notes_on_the_results": {"doubts": ["Another proposed path, which might be lower, came to nothing in DFT.", "A stretch of its way has no located saddle, and a higher one may lie there.", "This is of H₂'s binding. No bound state of the whole molecule was found.", "The layer is crowded, in that its weakest molecule gains 0.6 eV less than a lone one in r²SCAN+rVV10. Any one molecule's loss can relieve that, so a fast loss may only thin the layer."]}}}, "SiO₂": {"form": "a layer of C₄H₉S from BuSH, held by S–Si bonds, in place of some of the face's OH (BuSH + OH* → C₄H₉S* + H₂O)", "molecules_in_the_cell": 5, "molecules_per_nm2": 3.4, "height_Å": 3.5, "bonds_to_the_face": {"S–Si": {"for_each_molecule": 1.0, "mean_Å": 2.11}}, "share_of_the_face_hidden_from_above": 0.94, "widest_opening_from_above_Å": 1.6, "widest_opening_with_one_missing_Å": 2.4, "face's_protons_left_in_the_cell": {"O–H": 1}, "energy_of_adding_the_first_eV": {"r²SCAN+rVV10": 0.24, "rev-vdW-DF2": 0.19, "optB88-vdW": 0.06, "HSE06-D3(BJ)": 0.06, "ωB97M-V": 0.2, "spread": "0.18 eV (75%)"}, "notes_on_the_results": {"doubts": ["By r²SCAN+rVV10 this form wouldn't be taken up in 100 s at 100 Pa and then stay for a second, between 100 and 300 °C, so the layer may not form.", "At 200 °C, with the inhibitor at 100 Pa and what it gives off at 0.1 Pa, this layer's free energy is about 1.7 eV a cell above that of the clean face, by r²SCAN+rVV10 and a lone molecule's thermal terms. So it would fill only with more of the inhibitor, or less of that gas."]}}}, "precursor_on_a_full_layer": {"W(110)": {"note": "These take the layer as given, though r²SCAN+rVV10 doesn't show it to stay at 250 or 400 or 550 °C.", "cell": "1.48 nm², with 210 atoms in the slab and its layer, 2×2 k-points and a cutoff of 510 eV", "doubts": ["Some of these results are doubtful; see the notes after them."], "whole_molecule": {"held_by": "the charge that it has traded with the surface, with no bond or hydrogen bond, going by distances", "shortest_distances_Å": {"its Cl to an inhibitor's H": 2.8}, "height_of_its_W_above_the_undisturbed_layer's_highest_heavy_atom_Å": 3.5, "bader_charge_of_the_bound_molecule_e": -0.54, "binding_energy_eV": {"r²SCAN+rVV10": -1.18, "rev-vdW-DF2": -1.0, "optB88-vdW": -1.18, "spread": "0.18 eV (15%)"}, "vibrations": "estimated", "desorption": {"log10_prefactor_per_second_at_400_C": 17.0, "log10_rate_constant_per_second": {"r²SCAN+rVV10": [7.0, 9.2, 10.6], "rev-vdW-DF2": [8.7, 10.6, 11.7], "optB88-vdW": [7.0, 9.2, 10.6], "spread": [1.7, 1.4, 1.1]}}}, "notes_on_the_results": {"doubts": ["The bound precursor is partly or wholly an ion, with no bond to the face or the layer. Such ions repel, so this binding holds only for about one to a cell, and doesn't show that they would fill the sites. No hybrid checked that transfer of charge, which semilocal functionals tend to overstate."]}}, "SiO₂": "It wasn't calculated, since this layer isn't shown to stay at any of these temperatures, by any of the methods."}, "precursor_on_a_layer_with_one_molecule_missing": {"SiO₂": "It wasn't calculated, since this layer isn't shown to stay at any of these temperatures, by any of the methods."}, "comparison": {"about": "These are calculated steps on ideal slabs, and no forecast of whether or where a film grows, even where the methods agree. A rule that we built on such steps called 22 of 50 published cases of selective deposition rightly (44%), where always saying “no selectivity” gets 25. What follows comes from the same states as the rates above. The precursor's uptake is how often an empty site gains it for at least a second. Where the bound molecule stays that long, every collision is assumed to count, less any that a calculated saddle before that state turns back. Otherwise it's the collisions times the chance of its likeliest reaction that leaves its central atom there. It has a range where a product can fall back or carry that atom off, or where the whole molecule, if it ignored its neighbours, would fill most sites but leaves within a second, as the further step that uses that state up takes a second or no time. Where r²SCAN+rVV10 has a by-product leave within that second, its calculated exit is the further step, and gives no range. By our own criterion the inhibitor stays where a lone molecule takes the layer's form within 100 s at 100 Pa, and then can't return to the gas within a second. A form that loses an H to a metal, or an acidic one to a bare metallic nitride's N or a metal's adsorbed O (whose hop to the metal is assumed), stays instead unless it's over 0.2 eV uphill in free energy, with that H adsorbed or gone as H₂ at 0.1 Pa, and always where we lack the H's energy. The layer is then taken to be complete, unless heat removes one of its molecules, or takes one over the top of a scission on a metal (other than a β hydrogen's), within a second, which may only thin it, and the precursor then has no rate. Nor has it where a form that wouldn't last crosses such a top, or loses one of two fragments other than H, sooner than it returns to the gas. Otherwise, where no form stays the surface is taken to be clean, though a few molecules may still break there, and where only another form does, whose layer wasn't calculated, the precursor has no rate. A layer is full by our own cut-off on what a further molecule gains, and a missing molecule's site is as it was before the inhibitor came. Further bonds, cross-links and reactions of a molecule's leftover ligands are left out, and only a few sorts of loss were searched. A form that has given off a by-product is assumed not to return, though on a hydroxylated oxide it might, by taking a neighbouring OH's proton.", "the_inhibitor's_fate": {"W(110)": {"r²SCAN+rVV10": ["thins or decomposes", "thins or decomposes", "thins or decomposes"], "rev-vdW-DF2": ["thins or decomposes", "thins or decomposes", "thins or decomposes"], "optB88-vdW": ["thins or decomposes", "thins or decomposes", "thins or decomposes"]}, "SiO₂": {"r²SCAN+rVV10": ["reacts too slowly to stay", "reacts too slowly to stay", "reacts too slowly to stay"], "rev-vdW-DF2": ["reacts too slowly to stay", "reacts too slowly to stay", "reacts too slowly to stay"], "optB88-vdW": ["reacts too slowly to stay", "reacts too slowly to stay", "reacts too slowly to stay"], "HSE06-D3(BJ)": ["reacts too slowly to stay", "reacts too slowly to stay", "reacts too slowly to stay"], "ωB97M-V": ["reacts too slowly to stay", "reacts too slowly to stay", "reacts too slowly to stay"]}}, "log10_of_the_precursor's_uptake_on_W(110)_over_that_on_SiO₂": {"without the inhibitor": {"r²SCAN+rVV10": [0.1, 0.7, 1.2], "rev-vdW-DF2": [1.3, 2.0, 2.3], "optB88-vdW": [0.1, 0.7, 1.2], "spread": [1.2, 1.3, 1.1]}}, "at_400_C": {"without the inhibitor": "By r²SCAN+rVV10, on W(110) the precursor binds by 6.1 eV and stays, and is assumed to be taken up at every collision, which is an upper limit, as any barrier on its way in is left out. On SiO₂ the precursor is taken up by reacting (O–H* + WCl₅ → O–WCl₄* + HCl), at about 10^3 s⁻¹. Its calculated uptake is within tenfold on the two by r²SCAN+rVV10 and optB88-vdW, but at least tenfold faster on W(110) by rev-vdW-DF2. It's over 1 s⁻¹ on both by all 3 methods."}}, "run_times": {"about": "Measured hours of all the calculations that this pair draws on, most of which other records share. A card is a GPU.", "programs": ["dft", "dft", "PET-MAD-S 1.6.0", "simple-dftd3 1.7"], "r²SCAN+rVV10": {"core_hours": 1957.73}, "rev-vdW-DF2": {"core_hours": 248.44}, "optB88-vdW": {"core_hours": 220.99}, "HSE06-D3(BJ)": {"core_hours": 24.94, "card_hours": 0.09}, "ωB97M-V": {"core_hours": 0.53, "card_hours": 0.15}, "searches, and other runs": {"core_hours": 535.95, "card_hours": 0.23}}}